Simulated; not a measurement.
{"formula": "SrZn(OH)4·H2O", "space_group": "P-1", "property": "a calculation that gave no result", "of": {"calculation": "a search for hops corrected by DFT", "settings": {"ion": "Zn", "by": "interstitial", "directions": 1}}, "method": {"name": "a search for hops corrected by DFT, for the crystal as relaxed in r²SCAN", "program": "UPET 0.3.1, and the DFT code"}, "notes": ["The remaining notes are on the crystal's structure and ground state.", "The gap in r²SCAN is typically 20 to 30% too narrow, by our tests."], "structure": {"cell": {"a": 6.166, "b": 6.324, "c": 7.764, "alpha": 74.98, "beta": 65.69, "gamma": 71.86}, "sites": [["Sr", "2i", 0.058, 0.4071, 0.2523], ["Zn", "2i", 0.4049, 0.7608, 0.23], ["O", "2i", 0.1771, 0.7861, 0.106], ["O", "2i", 0.1829, 0.8961, 0.7098], ["O", "2i", 0.247, 0.3256, 0.9091], ["O", "2i", 0.2805, 0.5144, 0.4307], ["O", "2i", 0.3341, 0.0324, 0.3393], ["H", "2i", 0.0511, 0.017, 0.7782], ["H", "2i", 0.1813, 0.1985, 0.9255], ["H", "2i", 0.236, 0.8129, 0.9682], ["H", "2i", 0.234, 0.9575, 0.5692], ["H", "2i", 0.4194, 0.3987, 0.4448], ["H", "2i", 0.49, 0.0598, 0.3182]], "relaxed_in": "r²SCAN", "starting_structure": "a calculated one from the Materials Project"}, "ground_state": {"method": "r²SCAN", "program": "dft", "energy_above_hull_meV_per_atom": 0, "magnetic_order": "none"}, "notes_on_the_results": {"notes": ["No barrier is given for interstitial Zn, since DFT didn't settle the saddle in 10 steps from the learned potential's structure. The search ran in the learned potential PET-MAD, in a supercell of 104 atoms that repeats every 10.0 Å, with the crystal's lattice held. The interstitial is made by adding Zn²⁺, against a uniform background charge. As the potential relaxes it in this supercell, without DFT, the interstitial can rest in several forms. The lowest turned up only along one of the paths, and is at (0.13, 0.05, 0.89), with 4 O at 1.94 to 1.99 Å and 7 H at 2.33 to 2.65 Å (2 atoms of H have moved up to 1.4 Å). Form A, which is 0.20 eV higher, is a pair of Zn atoms 2.75 Å apart that share one Zn site. Form B, which is 0.25 eV higher, is a pair of Zn atoms 3.05 Å apart that share one Zn site (1 atom of H has moved 1.3 Å). Form C, which is 0.29 eV higher, is at (0.53, 0.17, 0.40), with 4 O at 1.95 to 2.02 Å and 4 H at 2.24 to 2.46 Å (1 atom of H has moved 1.5 Å). Form D, which is 0.31 eV higher, is at (0.66, 0.35, 0.18), with 4 O at 1.92 to 2.03 Å and 4 H at 2.32 to 2.46 Å. Form E, which is 0.35 eV higher, is at (0.04, 0.07, 0.03), with 4 O at 1.95 to 2.00 Å and 6 H at 2.30 to 2.46 Å (2 atoms of H have moved up to 1.2 Å). Form F, which is 0.43 eV higher, is at (0.50, 0.00, 0.00), with 6 O at 2.12 to 2.19 Å, 6 H at 2.47 to 2.55 Å and 2 Zn at 2.57 Å. Form G is 0.44 eV higher. In r²SCAN, the form that turned up along a path is the lowest, and form A is 0.04 eV higher, form B is 0.19 eV higher, form D is 0.22 eV higher, form F is 0.23 eV higher and form C is 0.28 eV higher. Energies are counted from the interstitial's lowest form, and the potential's values, in the same supercell, are in brackets. Those values, all of the potential's other figures below and the lengths of the hops come from structures that the potential relaxed and DFT didn't. The interstitial's hops calculated in r²SCAN are one from form A to form B, in which 3 atoms move, but not in step, by 2.06, 1.55 and 1.24 Å, with its saddle at 0.39 eV (0.50); one from form A to form B, in which 3 atoms move together, by 2.07, 1.42 and 1.34 Å, at 0.88 eV (0.45). DFT's steps broke off before they had settled the saddle at 0.88 eV, so that energy is only the last step's, and is no result. The potential's own energies, on structures that it relaxed and DFT didn't, give 0.50 eV in this supercell. DFT has no energy for the saddle that limits the path, so none of its figures counts as a value. The potential's own figures are also in doubt, since the interstitial's forms shift against each other by 0.28 eV between supercells of 104 and 312 atoms. Within one search, any second potential only recalculates the energies, with no atom moved, and its figures aren't given here."]}, "run_times": {"this_calculation": ["The learned potential PET-MAD, relaxations and nudged elastic bands for an interstitial's hops, then single points of the smaller cell in PET-OMat (105 atoms, at least 22 paths, minima and saddles relaxed again with 313 atoms): 5.1 h on 16 vCPUs (AMD EPYC).", "The learned potential PET-MAD, finite-difference Hessian to precondition DFT's steps, 8 runs (105 atoms): 2.1 to 2.5 min each on 4 vCPUs (AMD EPYC), summing to 20 min.", "r²SCAN single point, 26 runs (105 atoms, 1 k-point, charged cell): 17 to 22 s each on 4 vCPUs (AMD EPYC), summing to 8.5 min.", "Together these used 83 vCPU-hours."]}}